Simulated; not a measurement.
{"formula": "C10H8CaCuO11", "space_group": "C2/c", "property": "refractive index and optical absorption", "method": {"name": "r²SCAN+rVV10 by independent particles, moved to HSE06's gap, without excitons, local fields, phonons or spin–orbit coupling", "program": "dft", "known_error": "We have no test on magnets, and in our tests on 54 other crystals with direct gaps over 1.2 eV, it missed the refractive index measured below the gap by 3% on average."}, "notes": ["The onsets share the error of HSE06's gap. In our tests on nine magnetic oxides of copper, HSE06's gap was always wider than the measured one, by 1.4 eV on average.", "The remaining notes are on the crystal's structure and ground state.", "r²SCAN binds monovalent Cu in oxides too weakly against divalent Cu and the metal, by about 0.1 eV for each Cu atom in our test against measurement. So it makes Cu₂O unstable against CuO and Cu, though the real one is stable.", "Without a U, the gap in r²SCAN+rVV10 of a compound with moments on an open d shell can be several times too narrow.", "r²SCAN+rVV10 can choose the wrong magnetic order, or give one to a crystal that really has none."], "caution": "Some of these results are doubtful; see the notes after them.", "structure": {"cell": {"a": 13.542, "b": 14.019, "c": 8.889, "beta": 129.51}, "sites": [["Ca", "4e", 0, 0.1038, 0.25], ["Cu", "4e", 0, 0.3903, 0.25], ["H", "8f", -0.0098, 0.4117, 0.6523], ["H", "8f", 0.1004, 0.1348, 0.9723], ["H", "8f", 0.2142, 0.4471, 0.5589], ["H", "8f", 0.2171, 0.3377, 0.5701], ["C", "8f", 0.1393, 0.2885, 0.1828], ["C", "8f", 0.1551, 0.0888, 0.7398], ["C", "8f", 0.1664, 0.1851, 0.9853], ["C", "8f", 0.203, 0.2667, 0.0984], ["C", "8f", 0.2117, 0.1687, 0.8846], ["O", "4e", 0, 0.5485, 0.25], ["O", "8f", 0.0896, 0.3706, 0.1448], ["O", "8f", 0.1325, 0.2254, 0.2768], ["O", "8f", 0.1375, 0.0097, 0.7877], ["O", "8f", 0.124, 0.1083, 0.5776], ["O", "8f", 0.1582, 0.3919, 0.5214]], "relaxed_in": "r²SCAN+rVV10", "starting_structure": "a measured one from the Crystallography Open Database"}, "values": {"refractive_index_at_long_wavelengths": 1.66, "electronic_permittivity": 2.74, "refractive_index_at_589_nm": 1.68, "refractive_index_at_589_nm_by_polarisation": {"at 54° from a": 1.56, "along b": 1.71, "at 15° from c": 1.77}, "birefringence_at_long_wavelengths": 0.189, "birefringence_at_589_nm": 0.207, "abbe_number": 34, "onset_of_direct_absorption_at_1_per_μm_eV": 4.06, "onset_above_band_gap_eV": 0.04, "onset_of_direct_absorption_at_10_per_μm_eV": 5.34, "direct_absorption_at_589_nm_per_μm": 0, "efficiency_of_an_ideal_solar_cell_0.5_μm_thick_by_direct_absorption_percent": 0.0}, "ground_state": {"method": "r²SCAN+rVV10", "program": "dft", "energy_above_hull_meV_per_atom": 133, "magnetic_order": "ferromagnetic", "kind_of_order_is_decided_in_this_method": false}, "notes_on_the_results": {"notes": ["Every transition is moved up by 2.11 eV, which makes the least direct gap 4.03 eV, as in HSE06. That is also its band gap, to within 0.02 eV.", "The transition across r²SCAN+rVV10's least direct gap, at Γ, is forbidden or nearly so: its Kane energy 2|p|²/m is under 0.01 eV. The first transition at that point whose mean Kane energy is 1 eV or more lies 2.07 eV higher.", "The polarisations' onsets lie close together: their spread, from where one reaches 1 per μm to where all do, is 0.07 eV.", "Up to 11 eV, the mean ε₂, smoothed by 0.1 eV, has 5 peaks, of which the lowest in energy and the most prominent are 0.38 at 4.5 eV, 1.9 at 5.8 eV, 2.2 at 6.2 eV and 1.9 at 9.2 eV.", "The shift exceeds the gap that it corrects, so the strength of the absorption near the edge is uncertain. Where that absorption is strong, the index is uncertain too, even at long wavelengths. In a magnet one shift for all transitions is crude, and those within an ion's own shell, which colour many such crystals, are missing. Local fields, which are strong in a molecule or a molecular ion, would lower the index most along its bonds, and can halve the birefringence, though they hardly changed a carbonate's.", "The remaining notes are on the crystal's structure and ground state.", "The crystal's relaxation moved far from the starting structure.", "Its cell's b ends 6% longer than in the measured structure from which it began, which is beyond the usual error.", "The magnetic order is undecided, since the lowest states are too close to rank with confidence.", "The gap depends on the order: in r²SCAN+rVV10 and on the same k-points, another state, with opposed spins and no net moment, has a gap that is 0.07 eV wider."]}, "run_times": {"this_property": ["HSE06 single point with band energies (62 atoms, 16 k-points, bands at 3 k-points, spin-polarised): 76 s on 32 vCPUs (AMD EPYC).", "r²SCAN+rVV10 single point with independent-particle optics (62 atoms, 75 k-points, 308 bands, k·p interpolation between the k-points, spin-polarised): 2.5 min on 16 vCPUs (AMD EPYC).", "r²SCAN+rVV10 single point with independent-particle optics (62 atoms, 75 k-points, 1 k-point for the optics, 91 empty bands, spin-polarised): 2.4 min on 16 vCPUs (AMD EPYC).", "Together these used 2.0 vCPU-hours."]}}